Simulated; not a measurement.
{"formula": "YPd2Pt", "space_group": "P4/mmm", "property": "optical response and colour of a metal", "method": {"name": "r²SCAN", "program": "dft", "known_error": "In our tests on 21 metals, its reflectance near 633 nm missed the measured one by 4 percentage points in the median, but by 19 to 28 in copper, TiN and AuAl₂, and in an earlier test by 38 in VN."}, "notes": ["The spectrum is that of independent particles, without local fields or spin–orbit coupling. The free electrons' damping isn't calculated, but taken as 0.1 eV. The transitions between bands are smeared by 0.1 eV, and their lifetimes, which would smooth peaks and dips, are left out.", "A reflectance is a flat surface's at normal incidence, and the colour is that of its mirror reflection in daylight. They and ε are means over polarisations. The film is free-standing and has that mean ε, and the sunlight is AM1.5G. The sphere is far smaller than the wavelength, and a value for a range is a mean over photon energy.", "The lowest plasmon is taken as the first energy at which ε₁ rises through zero with an ε₂ under 2, or under 5 if that zero is sharp. The strongest peak of energy loss can lie far higher. Over 8 eV ε₁ often grazes zero, so the plasmon can be many eV wide, and another zero could have counted. Its energy hasn't been tested against measurement."], "values": {"unscreened_plasma_energy_of_free_electrons_eV": 5.01, "least_unscreened_plasma_energy_over_polarisations_eV": 4.7, "polarisation_of_plasmon_and_onset": "along c", "lowest_plasmon_eV": 8.54, "interband_onset_eV": null, "reflectance_percent": {"450 nm": 60, "550 nm": 54, "633 nm": 48, "650 nm": 47}, "permittivity_at_633_nm": {"ε1": 19, "ε2": 18}, "interband_ε2": {"0.5 eV": 6.7, "0.75 eV": 5.6, "1 eV": 6.3, "1.25 eV": 6.8, "1.5 eV": 12, "2 eV": 20, "3 eV": 17, "5 eV": 9.9}, "colour_CIELAB": {"L*": 79, "a*": -3, "b*": -5, "C*": 6}, "sunlight_absorbed_by_an_opaque_piece_percent": 48, "daylight_through_a_10_nm_film_percent": 15, "width_of_hyperbolic_range_eV": 0.0, "absorption_of_a_small_sphere_in_water_um2_per_um3": {"400 to 700 nm": 9.6, "700 to 1350 nm": 6.0}, "mean_interband_ε2_from_800_to_2500_nm": 7.2}, "structure": {"cell": {"a": 4.107, "c": 4.074}, "sites": [["Y", "1a", 0, 0, 0], ["Pd", "2e", 0, 0.5, 0.5], ["Pt", "1c", 0.5, 0.5, 0]], "relaxed_in": "r²SCAN", "starting_structure": "a calculated one from the Alexandria database"}, "ground_state": {"method": "r²SCAN", "program": "dft", "energy_above_hull_meV_per_atom": 0, "magnetic_order": "none"}, "notes_on_the_results": {"notes": ["The free electrons' plasma energy is 5.01 eV (4.7 across c and 5.6 along c). The plasmon is given for light polarised along c, where the crystal conducts best. That polarisation's ε₁ first rises through zero at 1.26 eV, but with an ε₂ of 11 that is too damped to count as a plasmon. The lowest zero that is sharp, or has little loss, is the plasmon at 8.54 eV. By axis, the lowest plasmons are: 1.00 eV across c and none under 8 eV (a zero at 1.26 eV is too damped) along c.", "Up to 8 eV, the mean ε₂ of the transitions between bands has local peaks of 33 at 2.5 eV and 14 at 4.5 eV. For light polarised along c, the ε₂ of the transitions between bands is already over 1 at 0.3 eV, the lowest energy that is looked at, so no onset is given. A clear window, in which it stays under 1 just above the plasmon, is looked for only where the plasmon lies under 5 eV.", "At 633 nm, depending on the polarisation, it reflects 49% across c and 47% along c, a contrast of 2 points.", "Between 0.5 and 5 eV, a small sphere of it in water absorbs with its most prominent peak at 0.95 eV, where its cross-section for each volume is 14 μm² per μm³ and ε is −3.0 + 5.3i for the polarisation that absorbs most. By 5 eV that cross-section has risen further, to 54. The sphere's plasmon needs ε₁ near −3.5 and a small ε₂.", "From 3.84 eV to 4.32 eV, ε₁ is negative for one polarisation and positive for another, and that is the widest of several such stretches. But to count as hyperbolic it has to be larger in size than ε₂ in both, and no such range is 0.05 eV wide. Within that stretch it comes nearest at 4.10 eV, where ε is 2.9 + 9.8i across c and −2.2 + 7.4i along c."]}, "run_times": {"this_property": ["r²SCAN single point with independent-particle optics (4 atoms, 864 k-points, 42 empty bands): 4.1 min on 4 vCPUs (AMD EPYC)."]}}